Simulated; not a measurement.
{"formula": "Mn2ZnC", "space_group": "P6_3/mmc", "property": "relaxed structure and formation energy", "method": {"name": "r²SCAN", "program": "dft", "known_error": "On magnetic metals in our tests, it missed measured formation enthalpies by 0.08 eV per atom and volumes by 2% on average. Its competing phases and elements may have used any of our builds. Put on one zero, their energies agreed within 0.13 meV per atom in nine of ten, but about one magnetic run in fifty ended in another state."}, "notes": ["A learned potential took the relaxation's first steps, and DFT finished it. No distortion of lower symmetry was looked for, except any that an order of spins or orbitals brings, so the crystal may be unstable against one.", "The hull is built from a list of measured and predicted phases of these elements, in the same method. Most of those were relaxed by a learned potential and then loosely by DFT, which in a few left the potential's cell as it was.", "In our tests the cohesive energies of 22 transition metals missed by 0.4 eV per atom on average, and a compound carries its elements' errors in proportion.", "The states at the Fermi level are averaged over about 0.1 eV.", "Our list of phases has no other structure of this formula, so none was compared.", "r²SCAN can give a metal moments that are too large, or that the real one lacks, and can choose the wrong order."], "caution": "Some of these results are doubtful; see the notes after them.", "values": {"formation_energy_eV_per_atom": -0.084, "energy_above_hull_meV_per_atom": 20, "cohesive_energy_eV_per_atom": 3.97, "band_gap_eV": 0.0, "states_at_fermi_level_per_eV_per_atom": 0.35, "unenhanced_sommerfeld_coefficient_mJ_per_K2_per_mol_of_atoms": 0.84, "density_g_per_cm3": 6.8, "volume_Å3_per_atom": 11.43, "magnetic_order": "antiferromagnetic", "kind_of_order_is_decided_in_this_method": false, "net_moment_μB_per_formula_unit": 0.0, "dimensions_of_bonding": 3, "is_polar": false, "nearest_neighbours_Å": {"Mn–C": 1.98, "Mn–Zn": 2.69}, "neighbours": {"Mn": "3 C at 1.98 Å, 3 Zn at 2.69 Å and 9 Mn (3 at 2.72 and 6 at 2.87 Å)", "Zn": "6 Mn at 2.69 Å and 6 Zn at 2.87 Å [anticuboctahedron]", "C": "6 Mn at 1.98 Å [CMn₆ octahedron, angles 87 to 93°]"}, "lowest_mixture_of_other_formulas": [{"formula": "Mn3ZnC", "space_group": "Pm-3m", "share_of_atoms": 0.781, "formation_energy_eV_per_atom": -0.117, "structure_is_from": "the Materials Project"}, {"formula": "MnZn3", "space_group": "Pm-3m", "share_of_atoms": 0.125, "formation_energy_eV_per_atom": -0.101, "structure_is_from": "the Materials Project"}, {"formula": "C", "share_of_atoms": 0.094}], "energy_above_that_mixture_meV_per_atom": 20}, "structure": {"cell": {"a": 2.872, "c": 12.804}, "sites": [["Mn", "4f", "1/3", "2/3", 0.5842], ["Zn", "2c", "1/3", "2/3", 0.25], ["C", "2a", 0, 0, 0]], "relaxed_in": "r²SCAN", "before_relaxation": {"source": "a calculated one, made by putting other elements into a structure from the Materials Project or the Crystallography Open Database and relaxing it with the learned potential PET-OMat", "space_group": "P6_3/mmc", "cell": {"a": 2.859, "c": 12.629}, "sites": [["Mn", "4f", "1/3", "2/3", 0.5837], ["Zn", "2c", "1/3", "2/3", 0.25], ["C", "2a", 0, 0, 0]]}}, "notes_on_the_results": {"notes": ["Through its 3 C, Mn shares edges with 3 Mn, and corners with 9 Mn (Mn–C–Mn 93 to 180°). That count leaves out Zn.", "The formation energy is relative to antiferromagnetic δ-Mn (lower in r²SCAN than its usual form), hcp Zn and graphite.", "The relaxed crystal is itself among the listed phases, one from OQMD.", "The magnetic order is undecided, since the lowest states are too close to rank with confidence."]}, "run_times": {"relaxation_and_ground_state": ["The learned potential PET-OMat, first guess at the structure, which DFT may not use (8 atoms): 9 s on 4 vCPUs (AMD EPYC).", "r²SCAN single point, 12 runs (8 atoms): from 4 s (588 k-points, light settings) to 25 s (1,156 k-points, spin-polarised) on 4 vCPUs, summing to 2.0 min.", "r²SCAN single point, 5 runs (16 atoms, 294 k-points, spin-polarised, light settings): 6 to 10 s each on 16 vCPUs, summing to 41 s.", "r²SCAN single point (32 atoms, 144 k-points, spin-polarised, light settings): 3 s on one H100 GPU.", "r²SCAN relaxation, 4 runs (spin-polarised): from 15 s (8 atoms, 507 k-points, 6 steps) to 38 s (16 atoms, 216 k-points, 6 steps) on 4 vCPUs, summing to 90 s.", "r²SCAN relaxation (32 atoms, 120 k-points, spin-polarised, 6 steps): 49 s on 16 vCPUs (Intel Xeon).", "r²SCAN single point, 3 runs (8 atoms, 588 k-points, spin-polarised, light settings): 13 s to 1.8 min each on 4 vCPUs (AMD EPYC), summing to 2.3 min.", "r²SCAN single point with band energies (8 atoms, 1,156 k-points, bands at 287 k-points, spin-polarised): 60 s on 4 vCPUs (Intel Xeon Platinum 8488C).", "Together these used 52 vCPU-minutes and 3 s of an H100."]}}